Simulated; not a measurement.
{"formula": "Sr2CoScAsO3", "space_group": "P4/nmm", "property": "band gap", "method": {"name": "HSE06, without phonons or spin–orbit coupling", "program": "dft"}, "notes": ["HSE06 exaggerates a metal's splitting of the spins, and can make a half-metal of one that really has no such gap, or no moments.", "The calculation keeps the crystal's symmetry, so it could miss a gap that needs orbitals or charges to order, or atoms to pair.", "The remaining notes are on the crystal's structure and ground state.", "Without a U, r²SCAN can turn an insulating oxide or halide with moments into a metal.", "r²SCAN can give a metal moments that are too large, or that the real one lacks, and can choose the wrong order."], "caution": "Some of these results are doubtful; see the notes after them.", "structure": {"origin_choice": 2, "cell": {"a": 4.047, "c": 15.477}, "sites": [["Sr", "2c", 0.25, 0.25, 0.1821], ["Sr", "2c", 0.25, 0.25, 0.4124], ["Co", "2a", 0.75, 0.25, 0], ["Sc", "2c", 0.25, 0.25, 0.6957], ["As", "2c", 0.25, 0.25, 0.9258], ["O", "2c", 0.25, 0.25, 0.5679], ["O", "4f", 0.75, 0.25, 0.2828]], "relaxed_in": "r²SCAN", "starting_structure": "a calculated one from the Open Quantum Materials Database"}, "values": {"band_gap_eV": 0.0, "gap_of_one_spin_eV": 1.11, "sizes_of_the_largest_moments_within_atomic_spheres_μB": {"Co": 1.28, "As": 0.13}}, "ground_state": {"method": "r²SCAN", "program": "dft", "energy_above_hull_meV_per_atom": 0, "band_gap_eV": 0.0, "magnetic_order": "ferromagnetic", "kind_of_order_is_decided_in_this_method": false}, "notes_on_the_results": {"notes": ["It is a half-metal in HSE06: the minority spin has a gap of 1.11 eV, with the Fermi level about 0.2 eV above the gap's lower edge.", "HSE06's state is the lower of two that were found with the d or f orbitals filled differently, by 18 meV per atom.", "In r²SCAN it isn't a half-metal.", "HSE06's run for the gap ends with other moments than the ground state's: the net moment per formula unit goes from 0.58 to 1.00 μB.", "The remaining notes are on the crystal's structure and ground state.", "The magnetic order is undecided, since the lowest states are too close to rank with confidence."], "on_the_method": {"known_error": "In our tests HSE06 and r²SCAN disagreed on which magnets are half-metals, as on Co₂MnSi and Co₂FeSi, and we have no test of one spin's gap against measurement."}}, "run_times": {"this_property": ["HSE06 single point with band energies (16 atoms, 98 k-points, bands at 8 k-points, spin-polarised): 9.0 min on 16 vCPUs (AMD EPYC).", "HSE06 single point with band energies (16 atoms, 98 k-points, bands at 8 k-points, spin-polarised): 5.5 min on 32 vCPUs (AMD EPYC).", "PBEsol+U single point, 2 runs (16 atoms, 16 k-points, spin-polarised): 13 to 32 s each on 4 vCPUs (AMD EPYC).", "PBEsol+U search for the lowest filling of the orbitals (16 atoms, 16 k-points, spin-polarised, light settings): 2.2 min on 4 vCPUs (AMD EPYC).", "Together these used 5.5 vCPU-hours."]}}